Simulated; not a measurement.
{"formula": "Na2ZnSn2S6", "space_group": "Fdd2", "property": "the gap and the moments in a hybrid functional", "method": {"name": "a hybrid functional, starting from the crystal as relaxed in r²SCAN+rVV10", "program": "dft", "settings": {"hybrid": "r2SCANh"}, "run_in": "r²SCANh", "as_run": ["The DFT code calculated the crystal as relaxed in r²SCAN+rVV10, with no atom moved, in r²SCANh, which has 10% exact exchange at every range, with the rest of exchange and correlation from r²SCAN."], "in_general": "Bands and any moments are made self-consistent in the hybrid from the ground state's magnetic order, with atoms held and without spin–orbit coupling. The less a crystal screens, the more exact exchange it needs. In our tests against 125 nonmagnetic solids' measured gaps, HSE06 was mostly nearer where PBE0 gave under 5 eV, which averaged 0.5 too wide. PBE0 was nearer above. Beyond 6.5 eV both fell short. The DFT code gives the levels and the moments, and our own scripts find the band edges among them."}, "notes": ["The DFT code calculated the crystal as relaxed in r²SCAN+rVV10, with no atom moved, in r²SCANh, which has 10% exact exchange at every range, with the rest of exchange and correlation from r²SCAN."], "values": {"band_gap_by_r²SCANh_in_eV": 2.83}, "structure": {"cell": {"a": 13.008, "b": 23.448, "c": 7.241}, "sites": [["Na", "16b", 0.0785, 0.2005, 0], ["Zn", "8a", 0, 0, 0.2376], ["Sn", "16b", 0.1225, 0.1111, 0.5143], ["S", "16b", 0.0372, 0.4208, 0.5545], ["S", "16b", 0.0547, 0.3629, 0.0762], ["S", "16b", 0.1044, 0.2648, 0.6724]], "relaxed_in": "r²SCAN+rVV10", "starting_structure": "a measured one from the Crystallography Open Database"}, "notes_on_the_results": {"notes": ["Band gap (r²SCANh): 2.83 eV, direct, at Γ. r²SCAN+rVV10's own gap is 2.18 eV, and direct."]}, "run_times": {"this_calculation": ["r²SCANh single point (22 atoms, 24 k-points): 25 s on 32 vCPUs (AMD EPYC)."]}}